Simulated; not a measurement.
{"material": "amorphous Al₆₅Hf₁₉Ti₁₆ oxide", "nominal_atomic_percent": {"Al": 24.3, "Hf": 7.1, "O": 62.62, "Ti": 5.98}, "how_its_cells_were_made": "The learned potential PET-MAD-S 1.6 cooled 6 melts of about 99 atoms (starting temperature 3000 to 3600 K) at 65 to 79 K/ps, with its pressure corrected to DFT's, to 45% of their starting temperature, and then to 300 K in a few ps. VASP, in r²SCAN+rVV10 without spin, then relaxed each glass's atoms and volume at 0 K. Springs kept the hot anions from pairing. So fast a quench leaves more disorder than a real glass has, and the composition may really crystallise or unmix.", "cell": "Number 3 of 6. One cell's values scatter about the glass's.", "atoms_in_the_cell": {"Al": 24, "Hf": 7, "O": 62, "Ti": 6}, "structure": {"method": "A learned potential's quench, last relaxed in r²SCAN+rVV10 by our DFT code.", "cubic_cell_side_angstrom": 10.38, "positions_angstrom": {"Al": [[1.0, 2.14, 1.65], [1.09, 3.58, 4.86], [3.82, 5.11, 5.42], [6.35, 9.3, 10.31], [0.18, 10.06, 1.0], [6.55, 6.19, 4.54], [10.11, 1.97, 9.58], [3.85, 2.17, 4.87], [0.11, 7.02, 1.19], [6.12, 3.5, 6.44], [7.77, 4.3, 1.27], [8.28, 6.8, 6.42], [5.47, 0.44, 6.91], [3.15, 4.23, 10.1], [2.17, 10.23, 3.61], [5.79, 6.38, 7.7], [0.94, 8.21, 9.27], [8.36, 0.58, 5.41], [1.84, 4.59, 2.15], [10.2, 8.99, 5.53], [6.76, 6.51, 0.58], [9.89, 6.3, 3.76], [8.03, 2.58, 8.11], [1.21, 6.55, 6.18]], "Hf": [[4.7, 0.3, 2.07], [2.74, 1.05, 9.08], [4.54, 8.16, 4.56], [7.75, 1.55, 1.97], [7.87, 8.77, 2.85], [5.43, 2.24, 9.93], [9.33, 5.45, 8.76]], "O": [[0.2, 6.62, 9.82], [3.45, 5.13, 2.24], [0.41, 7.41, 4.84], [9.24, 7.33, 2.39], [4.74, 6.14, 4.35], [6.42, 7.1, 6.15], [0.96, 8.5, 0.85], [9.04, 8.32, 6.84], [4.68, 3.87, 0.53], [9.75, 0.21, 6.55], [3.51, 1.05, 3.61], [4.74, 8.8, 0.54], [0.72, 5.86, 2.35], [4.17, 3.75, 4.3], [1.74, 3.61, 0.65], [1.29, 9.98, 5.08], [8.89, 10.19, 1.64], [8.32, 3.61, 2.73], [6.4, 5.34, 1.94], [7.23, 2.91, 0.41], [2.96, 5.99, 9.92], [3.46, 2.92, 8.94], [2.44, 0.13, 7.28], [9.97, 9.36, 9.28], [5.66, 6.47, 9.6], [8.32, 6.52, 4.65], [6.51, 10.31, 2.9], [6.35, 0.58, 0.5], [3.49, 9.07, 3.12], [5.55, 2.31, 2.38], [7.08, 9.01, 8.77], [6.29, 7.78, 3.6], [5.18, 1.98, 6.0], [7.2, 0.23, 6.67], [8.1, 1.66, 4.07], [0.95, 1.94, 8.16], [3.0, 7.44, 5.75], [7.6, 5.89, 7.87], [4.4, 7.61, 7.96], [1.06, 0.94, 0.0], [9.36, 3.51, 8.89], [9.7, 2.25, 1.0], [4.55, 9.55, 6.04], [7.91, 2.91, 6.4], [8.66, 1.14, 8.87], [4.95, 4.91, 6.84], [2.28, 2.37, 5.63], [10.03, 5.88, 6.95], [1.09, 0.48, 2.4], [3.75, 1.14, 0.53], [6.34, 3.02, 8.26], [4.81, 0.65, 8.53], [1.41, 3.18, 3.11], [1.32, 7.83, 7.48], [2.03, 5.03, 5.6], [10.23, 2.42, 5.42], [10.03, 4.65, 4.46], [8.26, 5.6, 0.22], [2.65, 8.87, 9.21], [7.2, 8.13, 0.95], [8.85, 9.51, 4.46], [6.81, 4.4, 4.9]], "Ti": [[3.96, 7.5, 9.79], [8.55, 3.45, 4.61], [4.94, 4.15, 2.45], [0.99, 1.23, 6.45], [8.58, 9.7, 8.09], [3.04, 8.71, 7.2]]}}, "density": {"method": "The volume that VASP's r²SCAN+rVV10 gave after the learned potential's quench.", "known_error": "It was 4% from the measured density (root mean square) in 45 oxide glasses and dense films.", "g_per_cm3": 4.72}, "thermal_conductivity": {"method": "Calculated by the harmonic theory of Allen and Feldman, in r²SCAN+rVV10 without spin, by our plane-wave PAW DFT code. That relaxed the cell's atoms again at its volume, to 0.003 eV/Å, and found its force constants by perturbation theory, at 500 eV and Γ. They were interpolated to 4×4×4 wavevectors, with the long-ranged forces of the Born charges. A mode's diffusivity sums its couplings to the others by the heat flux, and we gave that sum's delta function a Gaussian's standard deviation of 1.4 meV, which is four spacings of the lower half of the modes. The modes have Bose–Einstein statistics, and the structure is frozen at every temperature. Anharmonicity, the long free paths of sound waves, any electrons' heat and a film's interfaces are left out.", "known_error": "It usually reads low, and it failed its check on films. For about 55 bulk oxide glasses at room temperature, it gave a median 0.8 of the measured value, and 0.65 to 1.1 for eight in ten. About a quarter of those were measured as diffusivities, which we multiplied by our own heat capacities. For 19 oxide and nitride films the median was 0.8 too, but that range was 0.5 to 1.6, and it predicted the changes between one laboratory's films no better than assuming none. In–Zn and In–Ga–Zn oxides read 0.45 to 0.75, and no oxide of Hf or Zr could be checked. Other temperatures are nearly unchecked, and the cold values can be much lower still, as Si₃N₄'s was at 100 K.", "at_300_k_w_per_m_k": 1.13, "along_x_y_and_z_at_300_k_w_per_m_k": [1.18, 1.09, 1.13], "by_temperature_w_per_m_k": {"100 K": 0.442, "150 K": 0.691, "200 K": 0.884, "250 K": 1.03, "300 K": 1.13, "400 K": 1.27, "500 K": 1.35, "600 K": 1.39}}, "dielectric_response": {"method": "Perturbation theory in r²SCAN+rVV10 by our DFT code, on a shifted 2×2×2 mesh, with the ions' part from the harmonic modes at Γ. One soft mode can dominate that part in a cell.", "known_error": "These weren't themselves checked against measurements. In 356 oxide cells both constants were a median 2% above those of a method in VASP, whose static constant erred by about 25% against measured oxides. That one was 1.6 to 1.8 times too high for five of nine films with much La or Zr, and only 0.4 to 0.6 of the four highest measured constants, those of Nb₂O₅, SrTa₂O₆, LaLuO₃ and a bismuth borate.", "electronic_dielectric_constant": 3.55, "static_dielectric_constant": 13.5, "mean_born_charges_e": {"Al": 2.93, "Hf": 4.67, "O": -2.09, "Ti": 4.47}}, "run_times": ["r²SCAN+rVV10 relaxation, perturbation theory with a field and Allen–Feldman sums in our DFT code (99 atoms): 478 s on 16 vCPUs (AMD EPYC)."]}